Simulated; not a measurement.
{"formula": "Ba4Mn3ZrO12", "space_group": "R-3m", "property": "band gap and magnetic moments under pressure", "method": {"name": "r²SCAN+U (U = 1.7 eV on Mn), from cells of slightly less and more volume with the shape and atoms relaxed, at 0 K", "program": "dft", "known_error": "In our tests of r²SCAN on nine mostly stiff crystals without moments, the gap's dE/d ln V was on average 1.0 eV from the measured one and its dE/dP 7 meV per GPa, though a soft crystal's error per GPa can be many times that, and those tests say nothing of a magnet's slopes."}, "notes": ["The remaining notes are on the crystal's structure and ground state.", "In our tests on oxides, the gap in r²SCAN with a U missed measured ones by 0.5 eV on average, and was about as often too wide as too narrow.", "r²SCAN+U can choose the wrong magnetic order, or give one to a crystal that really has none."], "caution": "Some of these results are doubtful; see the notes after them.", "structure": {"cell": {"a": 5.742, "c": 28.176}, "sites": [["Ba", "6c", 0, 0, 0.2147], ["Ba", "6c", 0, 0, 0.3705], ["Mn", "3a", 0, 0, 0], ["Mn", "6c", 0, 0, 0.0887], ["Zr", "3b", 0, 0, 0.5], ["O", "18h", 0.1466, 0.8534, 0.9569], ["O", "18h", 0.1606, 0.8394, 0.1245]], "relaxed_in": "r²SCAN+U (U = 1.7 eV on Mn)", "starting_structure": "a calculated one from the Open Quantum Materials Database"}, "values": {"gap_slope_with_pressure_meV_per_GPa": null, "gap_slope_with_log_volume_eV": null, "least_direct_gap_slope_with_log_volume_eV": -3.89, "log_moment_slope_with_log_volume": 0.4, "hydrostatic_bulk_modulus_GPa": 134}, "ground_state": {"method": "r²SCAN+U", "program": "dft", "energy_above_hull_meV_per_atom": 0, "band_gap_eV": 2.76, "magnetic_order": "antiferromagnetic"}, "notes_on_the_results": {"notes": ["With 2% less and more volume (steps of 0.02 in ln V), and the shape and atoms relaxed, in the same magnetic order, the pressure changes by +2.80 and −2.54 GPa, which is a bulk modulus of 134 GPa. Each 1% of volume changes a by 0.35% and c by 0.29%.", "The r²SCAN+U gap changes by +78 meV when squeezed and by −90 meV when stretched. Those make no single slope, as the bottom of the conduction bands moves to another k-point when stretched. The squeezed side alone gives a dE/d ln V of −3.88 eV and the stretched side −4.49, and neither counts as a result.", "The least direct gap changes by +78 meV when squeezed and by −78 meV when stretched, so its dE/d ln V is −3.89 eV and its dE/dP is 29.1 meV per GPa.", "The integral of the spin density's size, which is 0.50 μB per atom, changes by −0.78% when squeezed and by +0.81% when stretched, so d ln m/d ln V is 0.40."]}, "run_times": {"this_property": ["r²SCAN+U relaxation in a fixed cell, 5 runs (40 atoms, 100 k-points, spin-polarised): from 48 s (2 steps) to 75 s (6 steps) on 16 vCPUs (AMD EPYC), summing to 5.0 min.", "r²SCAN+U single point with band energies, 3 runs (40 atoms, 100 k-points, spin-polarised): from 34 s to 39 s (both of those: bands at 16 k-points) on 16 vCPUs (AMD EPYC), summing to 1.8 min.", "Together these used 1.8 vCPU-hours."]}}